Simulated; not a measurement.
{"formula": "FeRh2Pt8", "space_group": "C2/m", "property": "Bader charges", "method": {"name": "r²SCAN, with Bader's analysis of the density", "program": "our DFT code", "known_error": "In our tests on over 100 crystals, our DFT code's and VASP's mean charges of an element differed by 0.01 e in the median, and by about 0.3 e at most, in perchlorates, where our DFT code's match a calculation with all the electrons."}, "notes": ["A Bader charge is not an oxidation state: in a salt it's usually smaller, and in an alloy it also counts how the atoms share the space.", "Our own script averages the atoms' charges, and gives any maximum of the density on a bond between two like atoms of a non-metal or metalloid to those atoms.", "Electrons between the atoms, as in an electride, count as an atom's unless the density has a maximum there.", "The values leave out spin–orbit coupling.", "The remaining notes are on the crystal's structure and ground state.", "r²SCAN puts the magnetic metals Cr, Fe and Co too low in energy beside many of their compounds, so one that has been made can seem unstable, most of all where that element is among its competing phases.", "The magnetic orders were compared without spin–orbit coupling, which is strong on Rh, and can change which is lowest.", "r²SCAN can give a metal moments that are too large, or that the real one lacks, and can choose the wrong order."], "structure": {"cell": {"a": 14.056, "b": 3.898, "c": 6.175, "beta": 105.4}, "sites": [["Fe", "2a", 0, 0, 0], ["Rh", "4i", 0.2763, 0, 0.3697], ["Pt", "4i", 0.0921, 0, 0.4435], ["Pt", "4i", 0.1809, 0, 0.9136], ["Pt", "4i", 0.3654, 0, 0.8197], ["Pt", "4i", 0.4544, 0, 0.27]], "relaxed_in": "r²SCAN", "starting_structure": "a calculated one from the Alexandria database"}, "values": {"mean_charges_e": {"Fe": 1.05, "Rh": 0.24, "Pt": -0.19}, "mean_basin_volumes_Å3": {"Fe": 9.4, "Rh": 13.6, "Pt": 15.8}}, "ground_state": {"method": "r²SCAN", "program": "our DFT code", "energy_above_hull_meV_per_atom": 15, "magnetic_order": "ferromagnetic"}, "run_times": {"this_property": ["Our DFT code, r²SCAN single point with Bader charges (11 atoms, 600 k-points, spin-polarised): 45 s on 16 vCPUs (AMD EPYC)."]}}